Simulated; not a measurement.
{"formula": "Rb4Cu3Br10", "space_group": "I4/mmm", "property": "magnetic ground state among collinear orders", "method": {"name": "r²SCAN+rVV10", "program": "dft", "known_error": "On oxides and halides that come out as metals without a U in our tests, it told rightly whether a magnet has a net moment or is an antiferromagnet in 25 of 44, and gave moments to 32 of 38 that have no magnetic order. Its competing phases and elements may have used any of our builds. Put on one zero, their energies agreed within 0.13 meV per atom in nine of ten, but about one magnetic run in fifty ended in another state."}, "notes": ["The moments are spins alone, and a site's is that within a sphere whose radius is about 0.4 of its atom's shortest bond.", "A label such as Cu1 counts that element's sites, in the structure's order.", "Without a U, r²SCAN+rVV10 can turn an insulating oxide or halide with moments into a metal.", "r²SCAN+rVV10 can give a metal moments that are too large, or that the real one lacks, and can choose the wrong order."], "caution": "Some of these results are doubtful; see the notes after them.", "values": {"magnetic_order": "ferrimagnetic", "kind_of_order_is_decided_in_this_method": false, "net_moment_μB_per_formula_unit": 0.43, "magnetisation_T": 0.011, "site_moments_μB": {"Cu1": -0.13, "Cu2": 0.18, "Br3": 0.03, "Br4": 0.03}, "spin_polarisation_at_fermi_level_percent": -18, "list_of_orders": [{"order": "spins opposed in all of the Cu2–Cu2 pairs at 8.96 Å", "energy_meV_per_magnetic_atom": -0.1}, {"order": "parallel spins", "energy_meV_per_magnetic_atom": 0}, {"order": "no moments", "energy_meV_per_magnetic_atom": 0.6}]}, "structure": {"cell": {"a": 5.096, "c": 37.082}, "sites": [["Rb", "4e", 0, 0, 0.2999], ["Rb", "4e", 0, 0, 0.4321], ["Cu", "2a", 0, 0, 0], ["Cu", "4e", 0, 0, 0.1393], ["Br", "4c", 0, 0.5, 0], ["Br", "4e", 0, 0, 0.0685], ["Br", "4e", 0, 0, 0.2081], ["Br", "8g", 0, 0.5, 0.136]], "relaxed_in": "r²SCAN+rVV10", "starting_structure": "a calculated one from the Alexandria database"}, "ground_state": {"method": "r²SCAN+rVV10", "program": "dft", "energy_above_hull_meV_per_atom": 11}, "notes_on_the_results": {"notes": ["By their coarse meshes of k-points, the list's energies can be several meV off.", "The polarisation is averaged over about 0.1 eV, and is negative since it favours the minority spin.", "The magnetic order is undecided, since the lowest states are too close to rank with confidence. One of them has opposed spins and no net moment, and the values are for another. Spins are parallel out to 5.10 Å, and opposed in all of the Cu1–Cu2 pairs at 5.17 Å and in none of the Cu1–Cu1 pairs at 7.21 Å. The pairs that Br bridges at over 140° are Cu–Br–Cu at 5.10 Å (175 to 180°), all parallel; and Cu–Br–Cu at 5.17 Å (180°), all opposed.", "This is the lowest state found from 11 collinear starts. The list's distances and energies, per Cu, are from rougher runs with fewer k-points, on the structure relaxed from parallel spins. With the full k-points, and relaxed only where that promised a gain, the best other state whose large spins aren't parallel lies 0.2 meV per Cu higher."]}}